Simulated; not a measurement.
{"material": "amorphous SiO₂/largely crystalline HfO₂ with an oxide layer of 75% B and 25% P", "family": "dipole layers between amorphous silica and largely crystalline hafnia", "design": {"dopant": "P", "codopant": "B", "share": 75}, "added_cations_1e14_per_cm2": {"B": 5.44, "P": 1.81}, "method": "Learned potentials made this structure. NEP89 quenched the two films, and PET-MAD relaxed them, and then, with every mass set to 25 u, melted the middle of the stack at 5000 K, held it at 3200 K for 4.5 ps, cooled it to 1400 K in 9 ps and then to 100 K, and relaxed it. r²SCAN at 500 eV (PAW, Γ point, dipole correction) then relaxed it for up to 12 steps, towards 0.12 eV/Å. Atoms tagged 0 stayed where the potentials put them, and those tagged 2 moved as one body. The undoped stacks' and crystalline oxides' values were calculated beforehand in the DFT code, with the same PAW files. A threshold shift is the vacuum step of a blank, which is the same stack with a layer of HfO₂, less this stack's. In trials with P alone, no chain of bonds joined the silica to the hafnia in 3 of 16 cells. The shift of such a cell is that of two separate faces with the oxide between them, and not of a bonded gate stack.", "check_against_measurements": "This method missed its check: for six elements, differences between mean shifts were 0.32 V off, where 0.25 was allowed and predicting no change gives 0.44. That supports a large change's direction, and not its size. The other quantities are unchecked. No measured shift was compared for B. No measured shift was compared for P.", "limits": "There is no silicon channel, gate metal or fixed charge, and the layer was put at the interface by hand. The potentials have no explicit long-range electrostatics. PET-MAD's energies favour large dipoles more than r²SCAN's do, so it probably exaggerates differences between layers. The slab's free faces can set its gap. The melt's height is fixed by an assumed volume for each oxide, which the added thickness mostly repeats.", "note": "This is one small glass. Its step scatters from glass to glass by 0.6 to 1.2 V, depending on the layer, so only the mean of many is a prediction. A state's shares are as the DFT code divides it among the atoms, and another division would give other shares.", "zero_of_the_shifts": "The blank only adds HfO₂ to HfO₂, which should shift nothing, yet its vacuum step lies 0.26 ± 0.05 V from that of the stack with no layer, for an unknown cause. So the zero of these shifts is unsure by about that much, and those from the blank were mostly more negative than the measured ones.", "threshold_shift_of_all_cells_V": {"mean": -0.31, "standard_error": 0.099, "cells": 124, "mean_from_the_stack_with_no_layer": -0.061}, "r2SCAN": {"vacuum_step_hafnia_less_silica_eV": -0.668, "slab_gap_eV": 4.206, "highest_filled_state_shares": {"O": 0.94, "Si": 0.0, "Hf": 0.06, "B": 0.0, "P": 0.0}, "lowest_empty_state_shares": {"O": 0.39, "Si": 0.0, "Hf": 0.6, "B": 0.02, "P": 0.0}, "threshold_shift_V": -1.238, "largest_force_left_eV_per_angstrom": 0.097, "dopants": {"B": {"effective_coordination_number": 2.97, "oxygen_bond_angstrom": 1.369, "share_of_its_oxygens_on_Si": 0.19, "share_of_its_oxygens_on_Hf": 0.56}, "P": {"effective_coordination_number": 3.92, "oxygen_bond_angstrom": 1.533, "share_of_its_oxygens_on_Si": 0.12, "share_of_its_oxygens_on_Hf": 0.75}}, "Si_O_Si_bridges": 45, "oxygens_on_one_Si": 6, "O_O_bonds": 0}, "structure_from_the_learned_potentials": {"cell_angstrom": [10.5, 10.5, 29.0], "elements": "O O O O O Si O Si O O O O Si O Si O Si O Si O O O O Si O Si Si Si O Si O O O Si O Si Si O Si Si O O Si O O Si O Si O O O O O O O Si Si O O O O Si O O O O O O Si O O Si O Hf O O O O Hf Hf O O Hf O O Hf O O Hf O Hf O O O O O Hf O Hf O O O O O O O Hf O O O Hf Hf Hf O O Hf O Hf Hf O O O Hf Hf Hf O O O O O O Hf Hf Hf O O Hf O O O O O O Hf B O O B O B O P O P O B O B O O O O O O B O", "tags": "0001011101010110011000000001011011100000001011011100110001011111101111011222212112112211212122221211222212212112211212122211112221121112111112121111111111111111111111", "positions_angstrom": [[1.98, 3.914, 7.86], [7.871, 2.614, 7.978], [5.545, 5.747, 6.482], [3.051, 7.463, 11.876], [4.013, 0.08, 5.902], [2.106, 2.076, 11.307], [5.421, 3.609, 10.782], [0.684, 4.61, 11.569], [9.98, 6.447, 5.1], [5.558, 3.135, 13.488], [4.756, 4.007, 8.25], [4.956, 0.642, 13.945], [0.583, 4.335, 8.59], [6.882, 9.015, 10.252], [3.943, 8.553, 11.12], [0.914, 9.46, 8.84], [7.845, 2.907, 6.363], [0.914, 3.039, 11.779], [2.064, 10.44, 9.429], [8.814, 4.104, 5.842], [8.344, 1.584, 5.528], [6.611, 7.559, 8.159], [1.002, 4.284, 5.446], [5.262, 9.753, 6.518], [1.362, 9.98, 6.326], [8.335, 0.04, 6.05], [10.143, 5.045, 5.941], [6.057, 1.793, 14.203], [5.351, 8.254, 5.894], [5.648, 4.199, 12.273], [7.665, 9.967, 12.519], [2.798, 0.661, 8.153], [9.667, 4.911, 12.033], [6.703, 8.867, 11.876], [3.108, 2.773, 10.222], [9.176, 7.733, 5.739], [5.084, 4.227, 6.68], [10.095, 8.07, 7.035], [2.203, 3.553, 6.272], [0.196, 9.522, 7.391], [6.27, 3.27, 6.112], [4.989, 9.603, 8.105], [3.31, 0.919, 14.056], [9.394, 0.018, 7.305], [8.476, 2.676, 10.807], [4.176, 3.916, 9.767], [2.123, 1.965, 5.967], [3.265, 5.872, 11.76], [7.548, 1.365, 13.834], [3.529, 5.333, 10.243], [6.756, 10.362, 6.389], [8.835, 9.25, 5.121], [2.879, 1.591, 12.642], [5.103, 9.105, 12.11], [10.26, 2.956, 8.762], [2.582, 0.539, 6.554], [6.294, 7.138, 6.612], [3.105, 9.716, 10.425], [7.734, 7.048, 5.931], [1.531, 6.657, 16.47], [8.36, 4.717, 9.66], [8.381, 4.291, 11.261], [7.176, 4.712, 12.225], [1.875, 5.328, 12.369], [1.344, 0.949, 10.45], [10.331, 5.324, 7.543], [4.674, 7.761, 9.91], [0.806, 5.048, 10.006], [8.707, 3.135, 9.234], [4.544, 5.335, 12.618], [3.7, 4.014, 5.864], [5.81, 8.56, 9.098], [6.112, 0.734, 17.871], [1.805, 7.374, 22.372], [5.303, 0.69, 23.9], [0.055, 1.004, 22.073], [5.302, 3.498, 23.838], [1.976, 4.682, 19.849], [8.806, 2.123, 22.367], [4.175, 0.777, 17.103], [8.638, 7.838, 20.272], [1.803, 0.691, 23.895], [3.861, 3.841, 19.626], [6.1, 2.071, 15.863], [5.307, 8.751, 23.846], [5.306, 7.375, 22.376], [10.328, 9.818, 18.225], [1.58, 9.837, 20.151], [3.556, 10.039, 23.471], [1.771, 7.375, 20.21], [0.057, 10.041, 23.469], [7.18, 3.04, 17.852], [3.555, 1.005, 22.08], [8.806, 5.938, 23.897], [5.3, 5.937, 23.9], [7.059, 8.783, 21.895], [2.126, 8.797, 16.007], [0.055, 6.257, 22.078], [8.928, 9.608, 16.691], [5.289, 7.848, 19.904], [1.804, 5.937, 23.893], [3.555, 6.258, 22.077], [1.801, 3.498, 23.832], [7.054, 6.258, 22.084], [2.168, 0.147, 16.924], [3.548, 3.527, 21.882], [0.052, 4.787, 23.462], [8.125, 9.802, 14.868], [0.055, 8.778, 21.892], [5.829, 7.683, 15.503], [1.491, 0.703, 18.725], [3.551, 4.788, 23.464], [5.304, 2.123, 22.371], [8.828, 2.704, 20.243], [2.453, 10.117, 14.401], [7.056, 10.041, 23.476], [3.78, 2.692, 17.825], [1.804, 2.122, 22.364], [7.046, 7.236, 19.066], [1.808, 8.749, 23.841], [8.804, 3.499, 23.836], [0.05, 3.529, 21.879], [0.241, 3.336, 19.72], [3.65, 3.997, 16.174], [10.498, 8.544, 19.803], [3.704, 0.139, 18.946], [7.053, 3.532, 21.885], [7.055, 1.008, 22.086], [8.807, 8.75, 23.849], [10.467, 4.785, 18.271], [3.503, 7.653, 15.096], [7.053, 4.788, 23.468], [7.021, 3.65, 19.806], [3.449, 8.846, 19.746], [10.21, 6.989, 18.485], [8.81, 0.692, 23.897], [1.803, 6.183, 18.453], [1.881, 2.155, 20.212], [5.546, 5.022, 19.645], [6.798, 6.159, 17.193], [7.705, 8.588, 17.763], [3.564, 8.781, 21.89], [4.441, 9.45, 16.245], [8.806, 7.377, 22.377], [9.582, 5.753, 18.639], [2.68, 8.119, 18.013], [2.003, 4.652, 15.326], [4.583, 8.27, 15.575], [0.358, 6.261, 14.533], [7.827, 10.499, 13.765], [7.036, 7.45, 12.653], [7.02, 1.714, 17.148], [10.481, 8.488, 15.528], [6.293, 6.221, 15.774], [3.427, 5.14, 17.815], [10.149, 7.426, 14.662], [3.409, 2.011, 15.336], [1.317, 5.822, 15.425], [9.081, 7.549, 13.819], [5.378, 2.507, 20.216], [5.236, 5.135, 15.543], [8.349, 1.074, 16.818], [8.348, 5.489, 19.185], [7.407, 6.109, 14.676], [7.836, 7.052, 13.685], [0.216, 2.079, 18.252]]}, "structure_after_r2SCAN": {"cell_angstrom": [10.5, 10.5, 29.0], "elements": "O O O O O Si O Si O O O O Si O Si O Si O Si O O O O Si O Si Si Si O Si O O O Si O Si Si O Si Si O O Si O O Si O Si O O O O O O O Si Si O O O O Si O O O O O O Si O O Si O Hf O O O O Hf Hf O O Hf O O Hf O O Hf O Hf O O O O O Hf O Hf O O O O O O O Hf O O O Hf Hf Hf O O Hf O Hf Hf O O O Hf Hf Hf O O O O O O Hf Hf Hf O O Hf O O O O O O Hf B O O B O B O P O P O B O B O O O O O O B O", "tags": "0001011101010110011000000001011011100000001011011100110001011111101111011222212112112211212122221211222212212112211212122211112221121112111112121111111111111111111111", "positions_angstrom": [[1.98, 3.914, 7.86], [7.871, 2.614, 7.978], [5.545, 5.747, 6.482], [2.967, 7.592, 11.802], [4.013, 0.08, 5.902], [2.063, 2.193, 11.223], [5.33, 3.703, 10.808], [0.659, 4.684, 11.535], [9.98, 6.447, 5.1], [5.574, 3.511, 13.516], [4.756, 4.007, 8.25], [4.941, 0.999, 13.916], [0.583, 4.335, 8.59], [6.874, 9.168, 10.215], [3.945, 8.655, 11.118], [0.914, 9.46, 8.84], [7.845, 2.907, 6.363], [0.825, 3.1, 11.698], [2.046, 10.469, 9.423], [8.814, 4.104, 5.842], [8.344, 1.584, 5.528], [6.611, 7.559, 8.159], [1.002, 4.284, 5.446], [5.262, 9.753, 6.518], [1.362, 9.98, 6.326], [8.335, 0.04, 6.05], [10.143, 5.045, 5.941], [6.041, 2.142, 14.187], [5.351, 8.254, 5.894], [5.631, 4.449, 12.211], [7.557, 10.285, 12.453], [2.798, 0.661, 8.153], [9.65, 5.018, 11.997], [6.671, 9.107, 11.841], [3.021, 2.877, 10.104], [9.176, 7.733, 5.739], [5.084, 4.227, 6.68], [10.095, 8.07, 7.035], [2.203, 3.553, 6.272], [0.196, 9.522, 7.391], [6.27, 3.27, 6.112], [4.989, 9.603, 8.105], [3.307, 1.333, 14.001], [9.394, 0.018, 7.305], [8.421, 2.795, 10.807], [4.129, 4.001, 9.742], [2.123, 1.965, 5.967], [3.22, 6.008, 11.674], [7.51, 1.71, 13.754], [3.49, 5.437, 10.168], [6.756, 10.362, 6.389], [8.835, 9.25, 5.121], [2.942, 1.899, 12.534], [5.067, 9.284, 12.097], [10.26, 2.956, 8.762], [2.582, 0.539, 6.554], [6.294, 7.138, 6.612], [3.138, 9.798, 10.376], [7.734, 7.048, 5.931], [1.421, 7.15, 16.382], [8.396, 4.785, 9.575], [8.369, 4.431, 11.195], [7.146, 4.971, 12.07], [1.882, 5.372, 12.302], [1.337, 0.984, 10.446], [10.331, 5.324, 7.543], [4.73, 7.811, 9.973], [0.792, 5.104, 9.972], [8.702, 3.175, 9.224], [4.548, 5.606, 12.517], [3.7, 4.014, 5.864], [5.832, 8.592, 9.098], [6.088, 1.252, 17.923], [1.71, 8.031, 22.265], [5.207, 1.348, 23.793], [-0.041, 1.662, 21.967], [5.206, 4.155, 23.731], [1.893, 5.282, 19.748], [8.71, 2.781, 22.26], [4.177, 1.276, 17.035], [8.554, 8.428, 20.172], [1.707, 1.349, 23.788], [3.765, 4.416, 19.509], [6.052, 2.428, 15.839], [5.211, 9.408, 23.739], [5.21, 8.032, 22.27], [10.291, 10.37, 18.074], [1.489, 10.452, 20.03], [3.46, 10.697, 23.365], [1.658, 7.984, 20.107], [-0.039, 10.699, 23.363], [7.151, 3.546, 17.752], [3.459, 1.663, 21.973], [8.71, 6.596, 23.79], [5.204, 6.595, 23.793], [6.963, 9.44, 21.788], [2.05, 9.322, 15.962], [-0.041, 6.915, 21.971], [8.862, 10.055, 16.609], [5.182, 8.434, 19.86], [1.708, 6.595, 23.786], [3.459, 6.916, 21.97], [1.706, 4.156, 23.726], [6.958, 6.916, 21.978], [2.156, 0.688, 16.842], [3.452, 4.185, 21.776], [-0.044, 5.444, 23.355], [8.009, 10.153, 14.806], [-0.041, 9.436, 21.785], [5.769, 8.148, 15.304], [1.43, 1.306, 18.598], [3.455, 5.445, 23.357], [5.208, 2.781, 22.264], [8.737, 3.314, 20.142], [2.403, 10.571, 14.352], [6.96, 10.698, 23.369], [3.709, 3.205, 17.717], [1.708, 2.78, 22.257], [6.934, 7.797, 19.026], [1.712, 9.406, 23.734], [8.708, 4.157, 23.729], [-0.046, 4.186, 21.772], [0.146, 3.928, 19.609], [3.611, 4.501, 16.079], [10.41, 9.15, 19.701], [3.655, 0.695, 18.869], [6.957, 4.19, 21.778], [6.959, 1.666, 21.979], [8.711, 9.408, 23.742], [10.382, 5.385, 18.186], [3.429, 8.166, 15.071], [6.957, 5.446, 23.362], [6.932, 4.245, 19.697], [3.357, 9.428, 19.665], [10.112, 7.594, 18.37], [8.714, 1.349, 23.79], [1.713, 6.749, 18.356], [1.811, 2.774, 20.092], [5.461, 5.622, 19.512], [6.638, 6.734, 17.155], [7.6, 9.12, 17.69], [3.468, 9.439, 21.783], [4.465, 9.94, 16.197], [8.71, 8.035, 22.27], [9.492, 6.36, 18.534], [2.624, 8.653, 17.924], [2.038, 5.213, 15.171], [4.54, 8.768, 15.501], [0.579, 6.928, 14.26], [7.737, 10.834, 13.689], [7.05, 7.71, 12.611], [6.995, 2.176, 17.139], [10.444, 9.013, 15.403], [6.238, 6.723, 15.709], [3.332, 5.661, 17.69], [10.212, 7.967, 14.498], [3.395, 2.48, 15.218], [1.374, 6.396, 15.256], [9.087, 7.944, 13.734], [5.289, 3.122, 20.103], [5.221, 5.605, 15.464], [8.3, 1.52, 16.757], [8.263, 6.082, 19.081], [7.443, 6.554, 14.719], [7.858, 7.419, 13.663], [0.131, 2.669, 18.148]]}, "run_times": ["melt and quench of 2 cells with the learned potential PET-MAD, 64 runs (166 atoms): 1,981 to 5,864 s each on 4 vCPUs (AMD EPYC, Intel Xeon).", "r²SCAN relaxation, 127 runs (166 atoms): 99 to 917 s each on 16 vCPUs (AMD EPYC, Intel Xeon).", "HSE06 single point, 4 runs (166 atoms): 399 to 1,049 s each on 16 vCPUs (AMD EPYC, Intel Xeon)."]}